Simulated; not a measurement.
{"material": "amorphous SiO₂/largely crystalline HfO₂ with an oxide layer of 50% Rb and 50% Zr", "family": "dipole layers between amorphous silica and largely crystalline hafnia", "design": {"dopant": "Rb", "codopant": "Zr", "share": 50}, "added_cations_1e14_per_cm2": {"Rb": 3.63, "Zr": 3.63}, "method": "Learned potentials made this structure. NEP89 quenched the two films, and PET-MAD relaxed them, and then, with every mass set to 25 u, melted the middle of the stack at 5000 K, held it at 3200 K for 4.5 ps, cooled it to 1400 K in 9 ps and then to 100 K, and relaxed it. r²SCAN at 500 eV (PAW, Γ point, dipole correction) then relaxed it for up to 12 steps, towards 0.12 eV/Å. Atoms tagged 0 stayed where the potentials put them, and those tagged 2 moved as one body. The undoped stacks' and crystalline oxides' values were calculated beforehand in the DFT code, with the same PAW files. A threshold shift is the vacuum step of a blank, which is the same stack with a layer of HfO₂, less this stack's.", "check_against_measurements": "This method missed its check: for six elements, differences between mean shifts were 0.32 V off, where 0.25 was allowed and predicting no change gives 0.44. That supports a large change's direction, and not its size. The other quantities are unchecked. No measured shift was compared for Rb. No measured shift was compared for Zr.", "limits": "There is no silicon channel, gate metal or fixed charge, and the layer was put at the interface by hand. The potentials have no explicit long-range electrostatics. PET-MAD's energies favour large dipoles more than r²SCAN's do, so it probably exaggerates differences between layers. The slab's free faces can set its gap. The melt's height is fixed by an assumed volume for each oxide, which the added thickness mostly repeats.", "note": "This is one small glass. Its step scatters from glass to glass by 0.6 to 1.2 V, depending on the layer, so only the mean of many is a prediction. A state's shares are as the DFT code divides it among the atoms, and another division would give other shares.", "zero_of_the_shifts": "The blank only adds HfO₂ to HfO₂, which should shift nothing, yet its vacuum step lies 0.26 ± 0.05 V from that of the stack with no layer, for an unknown cause. So the zero of these shifts is unsure by about that much, and those from the blank were mostly more negative than the measured ones.", "threshold_shift_of_all_cells_V": {"mean": -1.13, "standard_error": 0.084, "cells": 127, "mean_from_the_stack_with_no_layer": -0.869}, "r2SCAN": {"vacuum_step_hafnia_less_silica_eV": -1.575, "slab_gap_eV": 3.214, "highest_filled_state_shares": {"O": 0.94, "Si": 0.06, "Hf": 0.0, "Zr": 0.0, "Rb": 0.0}, "lowest_empty_state_shares": {"O": 0.39, "Si": 0.0, "Hf": 0.59, "Zr": 0.02, "Rb": 0.0}, "threshold_shift_V": 0.147, "largest_force_left_eV_per_angstrom": 0.106, "dopants": {"Rb": {"effective_coordination_number": 5.71, "oxygen_bond_angstrom": 2.915, "share_of_its_oxygens_on_Si": 0.57, "share_of_its_oxygens_on_Hf": 0.43}, "Zr": {"effective_coordination_number": 5.23, "oxygen_bond_angstrom": 2.098, "share_of_its_oxygens_on_Si": 0.28, "share_of_its_oxygens_on_Hf": 0.67}}, "Si_O_Si_bridges": 44, "oxygens_on_one_Si": 8, "O_O_bonds": 0}, "structure_from_the_learned_potentials": {"cell_angstrom": [10.5, 10.5, 29.0], "elements": "O Si Si Si O O O Si O O O Si Si O Si O Si Si Si O Si O O Si O O O Si Si O O O O O Si O O Si O O Si O O O O Si O O Si O O O O Si O Si O O O Si Si O O Si O O O O O O O O O O O O O O O Hf O O O Hf O O O Hf O O Hf O Hf O O O O Hf O O O Hf O O Hf O O Hf Hf Hf O O O Hf O Hf O O O O O Hf Hf Hf Hf O O O Hf Hf O O Hf O O O Hf Hf Hf O Hf O O O Zr O Rb Zr O O Zr O Rb Zr Rb O O O O O Rb O", "tags": "001111000001101110010001101001100011101001111100110101001111100011011110122121111112121212212111211222211221211221212212121221111222122211212221111111111111111111", "positions_angstrom": [[3.377, 3.662, 5.798], [4.443, 4.417, 6.782], [7.192, 6.645, 8.977], [4.404, 2.277, 13.839], [6.834, 4.046, 15.025], [1.775, 7.499, 12.511], [4.053, 10.207, 8.247], [3.452, 9.07, 7.244], [10.32, 10.194, 5.612], [0.429, 7.787, 6.895], [9.6, 4.135, 7.109], [2.618, 0.708, 11.82], [4.683, 9.92, 9.788], [0.727, 4.237, 5.154], [6.495, 2.967, 11.58], [3.859, 0.473, 10.762], [1.106, 8.337, 11.366], [1.226, 7.245, 8.243], [0.24, 4.218, 8.228], [5.007, 6.45, 12.607], [5.361, 7.169, 6.726], [0.87, 9.965, 8.066], [9.397, 2.346, 5.121], [8.543, 8.07, 11.198], [1.096, 1.239, 9.603], [4.699, 8.564, 6.34], [7.429, 4.206, 12.027], [9.644, 3.925, 5.522], [10.428, 0.563, 8.742], [1.727, 9.883, 11.701], [9.031, 0.235, 9.535], [4.219, 6.012, 6.659], [7.773, 5.666, 7.754], [6.551, 6.678, 5.734], [1.283, 2.654, 10.327], [5.332, 3.458, 10.547], [0.05, 3.513, 9.678], [0.819, 9.331, 6.566], [7.408, 1.72, 11.036], [2.749, 7.837, 8.081], [1.814, 3.294, 6.001], [8.378, 7.567, 9.617], [5.678, 2.41, 12.872], [1.565, 2.019, 11.831], [8.062, 1.454, 16.138], [4.986, 6.789, 10.999], [6.019, 4.172, 6.389], [0.948, 5.666, 8.339], [7.6, 0.236, 10.377], [6.218, 10.438, 9.567], [9.992, 1.498, 7.488], [10.002, 8.561, 11.656], [1.41, 1.772, 5.59], [4.049, 4.203, 9.884], [2.364, 9.515, 6.116], [7.235, 5.285, 6.244], [4.684, 8.389, 10.52], [2.637, 3.522, 10.257], [1.01, 7.821, 9.791], [8.639, 5.325, 12.261], [8.008, 5.174, 15.162], [4.112, 3.984, 8.307], [5.928, 7.349, 8.254], [10.37, 1.303, 5.907], [6.374, 6.178, 10.314], [9.935, 5.218, 11.443], [1.483, 3.366, 7.599], [7.677, 9.457, 11.393], [3.397, 1.093, 13.253], [8.054, 6.902, 12.229], [3.876, 5.753, 10.353], [8.346, 4.826, 5.128], [4.36, 2.04, 17.913], [3.333, 5.294, 22.062], [10.332, 0.043, 22.059], [8.508, 1.447, 20.309], [6.831, 7.822, 21.872], [3.01, 4.176, 18.587], [8.152, 9.132, 16.066], [3.189, 8.179, 19.733], [5.164, 6.614, 20.206], [1.423, 9.292, 19.918], [10.295, 6.755, 18.125], [10.332, 3.82, 23.447], [1.587, 6.667, 20.147], [8.581, 2.526, 23.819], [9.008, 5.104, 13.895], [1.582, 1.157, 22.341], [1.949, 1.616, 16.789], [5.081, 7.779, 23.827], [3.333, 3.819, 23.444], [0.102, 4.287, 18.725], [5.084, 1.156, 22.341], [10.453, 9.472, 17.728], [5.174, 9.752, 16.393], [5.156, 3.936, 19.978], [3.331, 2.568, 21.858], [8.528, 10.406, 17.605], [5.091, 1.318, 20.233], [1.586, 4.967, 23.878], [3.332, 0.041, 22.056], [8.582, 6.412, 22.359], [1.581, 2.526, 23.812], [4.755, 4.636, 16.566], [1.558, 5.625, 18.149], [8.582, 10.223, 23.875], [10.333, 5.296, 22.066], [6.833, 8.009, 19.763], [10.331, 9.076, 23.454], [1.344, 0.313, 18.247], [6.778, 9.275, 18.151], [5.082, 2.525, 23.813], [10.325, 2.572, 21.86], [8.719, 5.327, 18.504], [5.083, 4.966, 23.877], [10.291, 8.132, 19.65], [10.323, 7.823, 21.872], [8.579, 7.78, 23.833], [10.009, 1.41, 18.194], [6.831, 2.57, 21.859], [6.695, 6.7, 18.051], [8.582, 1.159, 22.344], [6.862, 2.667, 19.77], [5.084, 6.408, 22.355], [6.834, 3.818, 23.447], [3.147, 9.823, 18.259], [5.025, 9.122, 19.85], [3.367, 6.787, 18.223], [5.072, 10.497, 18.272], [3.332, 9.075, 23.45], [6.834, 5.295, 22.064], [1.583, 10.222, 23.872], [10.108, 2.613, 19.771], [5.081, 10.221, 23.873], [1.579, 7.78, 23.825], [8.584, 4.968, 23.879], [5.026, 5.377, 18.512], [3.594, 2.64, 19.764], [6.832, 9.074, 23.453], [1.629, 1.702, 19.939], [1.582, 6.409, 22.355], [6.833, 0.041, 22.059], [3.33, 7.819, 21.87], [8.525, 6.65, 20.132], [3.178, 3.238, 16.47], [7.092, 6.522, 15.05], [10.305, 2.727, 15.245], [6.505, 2.539, 16.501], [6.835, 1.281, 18.25], [8.496, 3.919, 19.952], [6.414, 8.197, 16.365], [6.865, 3.98, 18.064], [1.745, 4.977, 12.673], [5.179, 5.623, 14.533], [3.075, 9.119, 14.634], [8.871, 5.036, 16.491], [8.622, 9.198, 19.639], [4.71, 7.185, 15.461], [3.72, 3.742, 14.196], [1.795, 4.721, 16.364], [10.023, 7.852, 14.5], [4.845, 1.909, 15.367]]}, "structure_after_r2SCAN": {"cell_angstrom": [10.5, 10.5, 29.0], "elements": "O Si Si Si O O O Si O O O Si Si O Si O Si Si Si O Si O O Si O O O Si Si O O O O O Si O O Si O O Si O O O O Si O O Si O O O O Si O Si O O O Si Si O O Si O O O O O O O O O O O O O O O Hf O O O Hf O O O Hf O O Hf O Hf O O O O Hf O O O Hf O O Hf O O Hf Hf Hf O O O Hf O Hf O O O O O Hf Hf Hf Hf O O O Hf Hf O O Hf O O O Hf Hf Hf O Hf O O O Zr O Rb Zr O O Zr O Rb Zr Rb O O O O O Rb O", "tags": "001111000001101110010001101001100011101001111100110101001111100011011110122121111112121212212111211222211221211221212212121221111222122211212221111111111111111111", "positions_angstrom": [[3.377, 3.662, 5.798], [4.443, 4.417, 6.782], [7.194, 6.647, 8.966], [4.352, 2.186, 13.657], [6.8, 3.924, 14.746], [1.71, 7.407, 12.447], [4.053, 10.207, 8.247], [3.452, 9.07, 7.244], [10.32, 10.194, 5.612], [0.429, 7.787, 6.895], [9.6, 4.135, 7.109], [2.553, 0.645, 11.745], [4.686, 9.921, 9.766], [0.727, 4.237, 5.154], [6.457, 2.959, 11.506], [3.809, 0.444, 10.713], [1.035, 8.285, 11.338], [1.226, 7.245, 8.243], [0.24, 4.218, 8.228], [4.957, 6.413, 12.514], [5.361, 7.169, 6.726], [0.87, 9.965, 8.066], [9.397, 2.346, 5.121], [8.474, 8.12, 11.195], [1.138, 1.235, 9.55], [4.699, 8.564, 6.34], [7.309, 4.239, 11.976], [9.644, 3.925, 5.522], [10.428, 0.563, 8.742], [1.668, 9.822, 11.656], [9.044, 0.236, 9.538], [4.219, 6.012, 6.659], [7.773, 5.666, 7.754], [6.551, 6.678, 5.734], [1.297, 2.637, 10.292], [5.275, 3.462, 10.526], [0.059, 3.503, 9.686], [0.819, 9.331, 6.566], [7.438, 1.787, 10.934], [2.749, 7.837, 8.081], [1.814, 3.294, 6.001], [8.296, 7.662, 9.608], [5.669, 2.259, 12.745], [1.505, 1.969, 11.79], [7.996, 1.317, 15.854], [4.968, 6.782, 10.924], [6.019, 4.172, 6.389], [0.948, 5.666, 8.339], [7.6, 0.273, 10.347], [6.211, 10.467, 9.556], [9.992, 1.498, 7.488], [9.949, 8.541, 11.665], [1.41, 1.772, 5.59], [4.014, 4.228, 9.866], [2.364, 9.515, 6.116], [7.235, 5.285, 6.244], [4.709, 8.394, 10.487], [2.624, 3.531, 10.286], [0.954, 7.831, 9.762], [8.471, 5.418, 12.086], [7.962, 5.061, 14.917], [4.112, 3.984, 8.307], [5.928, 7.349, 8.254], [10.37, 1.303, 5.907], [6.363, 6.137, 10.275], [9.644, 5.435, 11.085], [1.483, 3.366, 7.599], [7.668, 9.541, 11.408], [3.334, 0.995, 13.165], [7.895, 6.993, 12.225], [3.843, 5.79, 10.258], [8.346, 4.826, 5.128], [4.081, 1.822, 17.678], [3.173, 5.125, 21.757], [10.172, -0.126, 21.754], [8.348, 1.269, 19.985], [6.672, 7.653, 21.566], [2.834, 4.008, 18.291], [8.048, 9.017, 15.801], [3.042, 8.007, 19.421], [4.99, 6.47, 19.91], [1.282, 9.141, 19.617], [10.16, 6.602, 17.813], [10.173, 3.651, 23.142], [1.426, 6.508, 19.846], [8.421, 2.358, 23.514], [8.994, 5.098, 13.665], [1.422, 0.988, 22.036], [1.787, 1.439, 16.431], [4.922, 7.61, 23.522], [3.173, 3.65, 23.139], [-0.029, 4.132, 18.478], [4.924, 0.987, 22.036], [10.324, 9.322, 17.413], [5.083, 9.647, 16.079], [5.011, 3.785, 19.646], [3.171, 2.399, 21.553], [8.397, 10.277, 17.329], [4.949, 1.172, 19.941], [1.426, 4.798, 23.573], [3.172, -0.128, 21.75], [8.423, 6.243, 22.053], [1.422, 2.357, 23.507], [4.651, 4.44, 16.313], [1.403, 5.456, 17.836], [8.423, 10.054, 23.57], [10.173, 5.127, 21.761], [6.688, 7.866, 19.463], [10.172, 8.907, 23.149], [1.213, 0.154, 17.934], [6.641, 9.155, 17.876], [4.923, 2.356, 23.508], [10.165, 2.403, 21.555], [8.593, 5.147, 18.246], [4.923, 4.797, 23.572], [10.161, 7.965, 19.353], [10.164, 7.654, 21.567], [8.42, 7.611, 23.528], [9.883, 1.256, 17.896], [6.671, 2.401, 21.554], [6.55, 6.563, 17.78], [8.422, 0.99, 22.039], [6.713, 2.508, 19.472], [4.925, 6.239, 22.05], [6.674, 3.65, 23.141], [2.989, 9.602, 17.903], [4.864, 8.964, 19.532], [3.208, 6.605, 17.925], [4.896, 10.345, 17.953], [3.173, 8.906, 23.145], [6.675, 5.126, 21.758], [1.424, 10.053, 23.567], [9.968, 2.441, 19.476], [4.922, 10.052, 23.568], [1.42, 7.611, 23.52], [8.424, 4.799, 23.574], [4.882, 5.246, 18.216], [3.438, 2.497, 19.482], [6.673, 8.905, 23.148], [1.479, 1.531, 19.637], [1.423, 6.24, 22.05], [6.674, -0.128, 21.754], [3.17, 7.65, 21.565], [8.383, 6.486, 19.84], [3.025, 3.06, 16.226], [7.016, 6.384, 14.873], [10.196, 2.445, 14.793], [6.471, 2.436, 16.203], [6.645, 1.165, 17.918], [8.362, 3.745, 19.69], [6.313, 8.078, 16.092], [6.776, 3.843, 17.786], [1.39, 4.904, 12.64], [5.09, 5.476, 14.353], [2.97, 8.983, 14.472], [8.81, 4.837, 16.239], [8.492, 9.025, 19.346], [4.613, 7.021, 15.313], [3.655, 3.651, 13.919], [1.658, 4.564, 16.053], [10.048, 7.723, 14.553], [4.756, 1.83, 15.191]]}, "run_times": ["melt and quench of 2 cells with the learned potential PET-MAD, 64 runs (162 atoms): 2,123 to 4,220 s each on 4 vCPUs (AMD EPYC, Intel Xeon).", "r²SCAN relaxation, 127 runs (162 atoms): 100 to 1,238 s each on 16 vCPUs (AMD EPYC, Intel Xeon).", "HSE06 single point, 4 runs (162 atoms): 411 to 592 s each on 16 vCPUs (AMD EPYC)."]}